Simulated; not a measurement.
{"material": "amorphous Si₀.₇Al₀.₃O₁.₈₅ on 4H-SiC", "family": "amorphous insulators on GaN and silicon carbide", "design": {"channel": "4H-SiC", "host": "Si", "guest": "Al", "share": 0.3, "nitrogen": 0}, "what": "one periodic stack of amorphous Si₀.₇Al₀.₃O₁.₈₅ and 4H-SiC(0001), with two interfaces", "formula": "Al12C120H24O86Si148", "method": "Quenched from the melt with the learned potential PET-MAD, and partly relaxed in r²SCAN with the channel's inner planes held. The barriers use this stack's line-up, HSE06 edges for the channel, and dielectric-dependent PBE0 edges for the vibrating glass. The channel is two mirrored halves, whose backs are capped with hydrogen and face each other across a gap.", "check_against_measurements": {"summary": "Barriers for holes were compared with 18 photoemission values from three groups, mostly of simple oxides on GaN. A change of insulator within one group's values was 0.63 eV off, against 1.03 eV for predicting no change, but among the metal oxides alone it was hardly better than predicting no change. Barriers for electrons failed the same check (1.6 eV off, no better than no change), and oxynitrides, the interface's own dipole and the other properties are unchecked.", "properties": {"barrier for holes": {"bar": "missed, with an error in a change of 0.63 eV, where 0.5 was allowed and predicting no change gives 1.03", "least_change_taken_as_resolved": "0.65 eV"}}, "failed": {"barrier for electrons": "an error in a change of 1.63 eV, against a bar of 0.50 and 1.60 for predicting no change"}}, "known_limit": "Against 12 measured cases on GaN and SiC, ten of this method's conduction edges were within about 0.8 eV, as often high as low. MgO's was about 3 eV too low, and that of an oxide of Al and Ti 1.5 eV too high. So a change in the barrier for electrons between insulators was no better than predicting none.", "caveats": ["By our own rule, a cell is partly crystallised if its cations' strongest Bragg peak is over half a perfect crystal's. Glassy ones have 0.15 to 0.4 of it, and some lie between.", "The hybrid's gaps of these glasses can miss those of real films by about 2 eV either way. Silica's is 9.9 eV against a measured 8.9 (Afanas'ev and Stesmans, 2000), and MgO's barriers on GaN are 2.3 eV for holes and 0.1 for electrons, against a measured 1.2 and 2.8 (Supardan and colleagues, 2019)."], "against_photoemission": "This very pair wasn't compared. In the check's SiO₂ on 4H-SiC, the insulator's conduction edge over the channel's valence edge is 0.13 eV above one group's measured value, and the barrier for holes is 0.88 eV above one group's measured value. This design may miss by another amount.", "quench_ps": 13.8, "partly_crystallised": false, "strongest_bragg_peak_of_the_cations": 0.276, "barriers_ev": {"electrons": 2.517, "holes": 3.281}, "r2scan_gap_at_one_k_point_ev": 1.57, "largest_force_left_ev_angstrom": 0.07, "structure_from_learned_potential": {"lattice_angstrom": [[9.228, 5.328, 0.0], [-9.228, 5.328, 0.0], [0.0, 0.0, 46.569]], "sites_fractional": [["Si", 0.9958, 0.5012, 0.5896], ["Si", 0.1668, 0.8326, 0.5816], ["Si", 0.9986, 0.0003, 0.588], ["Si", 0.1688, 0.3311, 0.5884], ["Si", 0.3435, 0.6611, 0.5923], ["Si", 0.3329, 0.1701, 0.587], ["Si", 0.4992, 0.4951, 0.5861], ["Si", 0.6733, 0.8338, 0.5897], ["Si", 0.4987, 0.001, 0.59], ["Si", 0.6619, 0.3281, 0.5896], ["Si", 0.8257, 0.6609, 0.5888], ["Si", 0.8319, 0.1687, 0.5879], ["C", 0.1716, 0.6658, 0.5777], ["C", 0.3321, 0.0008, 0.5748], ["C", 0.1649, 0.1648, 0.5741], ["C", 0.3319, 0.4973, 0.5743], ["C", 0.5024, 0.8333, 0.5777], ["C", 0.5, 0.3298, 0.5734], ["C", 0.6662, 0.6668, 0.5742], ["C", 0.8336, 0.0014, 0.5749], ["C", 0.6642, 0.1644, 0.5747], ["C", 0.8296, 0.4975, 0.5755], ["C", 0.997, 0.8293, 0.5755], ["C", 0.0022, 0.3365, 0.5761], ["Si", 0.1681, 0.6657, 0.5347], ["Si", 0.3338, 0.0009, 0.5337], ["Si", 0.1664, 0.167, 0.534], ["Si", 0.3329, 0.4998, 0.5344], ["Si", 0.501, 0.8331, 0.5357], ["Si", 0.5003, 0.3328, 0.5338], ["Si", 0.6665, 0.6668, 0.5342], ["Si", 0.8328, 0.0003, 0.5345], ["Si", 0.6661, 0.1661, 0.5346], ["Si", 0.8317, 0.4988, 0.5348], ["Si", 0.9989, 0.8325, 0.5339], ["Si", 0.0003, 0.334, 0.5349], ["C", 0.1667, 0.5, 0.521], ["C", 0.3333, 0.8333, 0.521], ["C", 0.1667, 1.0, 0.521], ["C", 0.3333, 0.3333, 0.521], ["C", 0.5, 0.6667, 0.521], ["C", 0.5, 0.1667, 0.521], ["C", 0.6667, 0.5, 0.521], ["C", 0.8333, 0.8333, 0.521], ["C", 0.6667, 1.0, 0.521], ["C", 0.8333, 0.3333, 0.521], ["C", 0.0, 0.6667, 0.521], ["C", 0.0, 0.1667, 0.521], ["Si", 0.1667, 0.5, 0.4803], ["Si", 0.3333, 0.8333, 0.4803], ["Si", 0.1667, 1.0, 0.4803], ["Si", 0.3333, 0.3333, 0.4803], ["Si", 0.5, 0.6667, 0.4803], ["Si", 0.5, 0.1667, 0.4803], ["Si", 0.6667, 0.5, 0.4803], ["Si", 0.8333, 0.8333, 0.4803], ["Si", 0.6667, 1.0, 0.4803], ["Si", 0.8333, 0.3333, 0.4803], ["Si", 0.0, 0.6667, 0.4803], ["Si", 0.0, 0.1667, 0.4803], ["C", 0.1667, 0.6667, 0.4668], ["C", 0.3333, 0.0, 0.4668], ["C", 0.1667, 0.1667, 0.4668], ["C", 0.3333, 0.5, 0.4668], ["C", 0.5, 0.8333, 0.4668], ["C", 0.5, 0.3333, 0.4668], ["C", 0.6667, 0.6667, 0.4668], ["C", 0.8333, 0.0, 0.4668], ["C", 0.6667, 0.1667, 0.4668], ["C", 0.8333, 0.5, 0.4668], ["C", 0.0, 0.8333, 0.4668], ["C", 0.0, 0.3333, 0.4668], ["Si", 0.1667, 0.6667, 0.4263], ["Si", 0.3333, 0.0, 0.4263], ["Si", 0.1667, 0.1667, 0.4263], ["Si", 0.3333, 0.5, 0.4263], ["Si", 0.5, 0.8333, 0.4263], ["Si", 0.5, 0.3333, 0.4263], ["Si", 0.6667, 0.6667, 0.4263], ["Si", 0.8333, 0.0, 0.4263], ["Si", 0.6667, 0.1667, 0.4263], ["Si", 0.8333, 0.5, 0.4263], ["Si", 0.0, 0.8333, 0.4263], ["Si", 0.0, 0.3333, 0.4263], ["C", 1.0, 0.5, 0.4129], ["C", 0.1667, 0.8333, 0.4129], ["C", 0.0, 0.0, 0.4129], ["C", 0.1667, 0.3333, 0.4129], ["C", 0.3333, 0.6667, 0.4129], ["C", 0.3333, 0.1667, 0.4129], ["C", 0.5, 0.5, 0.4129], ["C", 0.6667, 0.8333, 0.4129], ["C", 0.5, 1.0, 0.4129], ["C", 0.6667, 0.3333, 0.4129], ["C", 0.8333, 0.6667, 0.4129], ["C", 0.8333, 0.1667, 0.4129], ["Si", 1.0, 0.5, 0.3722], ["Si", 0.1667, 0.8333, 0.3722], ["Si", 0.0, 0.0, 0.3722], ["Si", 0.1667, 0.3333, 0.3722], ["Si", 0.3333, 0.6667, 0.3722], ["Si", 0.3333, 0.1667, 0.3722], ["Si", 0.5, 0.5, 0.3722], ["Si", 0.6667, 0.8333, 0.3722], ["Si", 0.5, 1.0, 0.3722], ["Si", 0.6667, 0.3333, 0.3722], ["Si", 0.8333, 0.6667, 0.3722], ["Si", 0.8333, 0.1667, 0.3722], ["C", 0.1667, 0.6667, 0.3587], ["C", 0.3333, 0.0, 0.3587], ["C", 0.1667, 0.1667, 0.3587], ["C", 0.3333, 0.5, 0.3587], ["C", 0.5, 0.8333, 0.3587], ["C", 0.5, 0.3333, 0.3587], ["C", 0.6667, 0.6667, 0.3587], ["C", 0.8333, 0.0, 0.3587], ["C", 0.6667, 0.1667, 0.3587], ["C", 0.8333, 0.5, 0.3587], ["C", 0.0, 0.8333, 0.3587], ["C", 0.0, 0.3333, 0.3587], ["H", 0.1667, 0.6667, 0.3357], ["H", 0.3333, 0.0, 0.3357], ["H", 0.1667, 0.1667, 0.3357], ["H", 0.3333, 0.5, 0.3357], ["H", 0.5, 0.8333, 0.3357], ["H", 0.5, 0.3333, 0.3357], ["H", 0.6667, 0.6667, 0.3357], ["H", 0.8333, 0.0, 0.3357], ["H", 0.6667, 0.1667, 0.3357], ["H", 0.8333, 0.5, 0.3357], ["H", 0.0, 0.8333, 0.3357], ["H", 0.0, 0.3333, 0.3357], ["Si", 0.0032, 0.5039, 0.0009], ["Si", 0.1663, 0.8362, 0.0001], ["Si", 0.9966, 0.0008, 0.0009], ["Si", 0.1667, 0.3369, 0.0002], ["Si", 0.3342, 0.6766, 0.9995], ["Si", 0.3263, 0.1703, 0.9983], ["Si", 0.4975, 0.5079, 0.0012], ["Si", 0.6663, 0.8415, 0.9988], ["Si", 0.5019, 0.0136, 0.997], ["Si", 0.6686, 0.345, 0.9987], ["Si", 0.8343, 0.6718, 0.0026], ["Si", 0.8353, 0.1685, 0.9992], ["C", 0.1674, 0.6712, 0.0139], ["C", 0.3331, 0.0065, 0.0119], ["C", 0.1641, 0.1696, 0.0137], ["C", 0.3311, 0.5063, 0.0136], ["C", 0.5009, 0.8433, 0.0123], ["C", 0.4973, 0.337, 0.012], ["C", 0.6666, 0.6729, 0.0133], ["C", 0.8319, 0.0024, 0.0141], ["C", 0.6694, 0.1763, 0.0117], ["C", 0.8347, 0.5045, 0.0138], ["C", 0.0003, 0.8363, 0.0147], ["C", 0.0005, 0.3358, 0.0133], ["Si", 0.1671, 0.6675, 0.0542], ["Si", 0.3337, 0.0014, 0.0533], ["Si", 0.1663, 0.167, 0.0541], ["Si", 0.3326, 0.5012, 0.0541], ["Si", 0.5003, 0.8358, 0.0533], ["Si", 0.4992, 0.3331, 0.0535], ["Si", 0.6667, 0.6683, 0.0542], ["Si", 0.8328, 0.0002, 0.0541], ["Si", 0.667, 0.1682, 0.0531], ["Si", 0.8335, 0.5002, 0.0544], ["Si", 0.0002, 0.8338, 0.0546], ["Si", 0.0, 0.3332, 0.054], ["C", 0.1667, 0.5, 0.0675], ["C", 0.3333, 0.8333, 0.0675], ["C", 0.1667, 1.0, 0.0675], ["C", 0.3333, 0.3333, 0.0675], ["C", 0.5, 0.6667, 0.0675], ["C", 0.5, 0.1667, 0.0675], ["C", 0.6667, 0.5, 0.0675], ["C", 0.8333, 0.8333, 0.0675], ["C", 0.6667, 1.0, 0.0675], ["C", 0.8333, 0.3333, 0.0675], ["C", 0.0, 0.6667, 0.0675], ["C", 0.0, 0.1667, 0.0675], ["Si", 0.1667, 0.5, 0.1081], ["Si", 0.3333, 0.8333, 0.1081], ["Si", 0.1667, 1.0, 0.1081], ["Si", 0.3333, 0.3333, 0.1081], ["Si", 0.5, 0.6667, 0.1081], ["Si", 0.5, 0.1667, 0.1081], ["Si", 0.6667, 0.5, 0.1081], ["Si", 0.8333, 0.8333, 0.1081], ["Si", 0.6667, 1.0, 0.1081], ["Si", 0.8333, 0.3333, 0.1081], ["Si", 0.0, 0.6667, 0.1081], ["Si", 0.0, 0.1667, 0.1081], ["C", 0.1667, 0.6667, 0.1217], ["C", 0.3333, 0.0, 0.1217], ["C", 0.1667, 0.1667, 0.1217], ["C", 0.3333, 0.5, 0.1217], ["C", 0.5, 0.8333, 0.1217], ["C", 0.5, 0.3333, 0.1217], ["C", 0.6667, 0.6667, 0.1217], ["C", 0.8333, 0.0, 0.1217], ["C", 0.6667, 0.1667, 0.1217], ["C", 0.8333, 0.5, 0.1217], ["C", 0.0, 0.8333, 0.1217], ["C", 0.0, 0.3333, 0.1217], ["Si", 0.1667, 0.6667, 0.1622], ["Si", 0.3333, 0.0, 0.1622], ["Si", 0.1667, 0.1667, 0.1622], ["Si", 0.3333, 0.5, 0.1622], ["Si", 0.5, 0.8333, 0.1622], ["Si", 0.5, 0.3333, 0.1622], ["Si", 0.6667, 0.6667, 0.1622], ["Si", 0.8333, 0.0, 0.1622], ["Si", 0.6667, 0.1667, 0.1622], ["Si", 0.8333, 0.5, 0.1622], ["Si", 0.0, 0.8333, 0.1622], ["Si", 0.0, 0.3333, 0.1622], ["C", 1.0, 0.5, 0.1756], ["C", 0.1667, 0.8333, 0.1756], ["C", 0.0, 0.0, 0.1756], ["C", 0.1667, 0.3333, 0.1756], ["C", 0.3333, 0.6667, 0.1756], ["C", 0.3333, 0.1667, 0.1756], ["C", 0.5, 0.5, 0.1756], ["C", 0.6667, 0.8333, 0.1756], ["C", 0.5, 1.0, 0.1756], ["C", 0.6667, 0.3333, 0.1756], ["C", 0.8333, 0.6667, 0.1756], ["C", 0.8333, 0.1667, 0.1756], ["Si", 1.0, 0.5, 0.2163], ["Si", 0.1667, 0.8333, 0.2163], ["Si", 0.0, 0.0, 0.2163], ["Si", 0.1667, 0.3333, 0.2163], ["Si", 0.3333, 0.6667, 0.2163], ["Si", 0.3333, 0.1667, 0.2163], ["Si", 0.5, 0.5, 0.2163], ["Si", 0.6667, 0.8333, 0.2163], ["Si", 0.5, 1.0, 0.2163], ["Si", 0.6667, 0.3333, 0.2163], ["Si", 0.8333, 0.6667, 0.2163], ["Si", 0.8333, 0.1667, 0.2163], ["C", 0.1667, 0.6667, 0.2298], ["C", 0.3333, 0.0, 0.2298], ["C", 0.1667, 0.1667, 0.2298], ["C", 0.3333, 0.5, 0.2298], ["C", 0.5, 0.8333, 0.2298], ["C", 0.5, 0.3333, 0.2298], ["C", 0.6667, 0.6667, 0.2298], ["C", 0.8333, 0.0, 0.2298], ["C", 0.6667, 0.1667, 0.2298], ["C", 0.8333, 0.5, 0.2298], ["C", 0.0, 0.8333, 0.2298], ["C", 0.0, 0.3333, 0.2298], ["H", 0.1667, 0.6667, 0.2528], ["H", 0.3333, 0.0, 0.2528], ["H", 0.1667, 0.1667, 0.2528], ["H", 0.3333, 0.5, 0.2528], ["H", 0.5, 0.8333, 0.2528], ["H", 0.5, 0.3333, 0.2528], ["H", 0.6667, 0.6667, 0.2528], ["H", 0.8333, 0.0, 0.2528], ["H", 0.6667, 0.1667, 0.2528], ["H", 0.8333, 0.5, 0.2528], ["H", 0.0, 0.8333, 0.2528], ["H", 0.0, 0.3333, 0.2528], ["O", 0.1045, 0.0207, 0.8233], ["O", 0.9847, 0.5194, 0.6237], ["O", 0.4871, 0.1606, 0.8481], ["O", 0.7009, 0.4995, 0.7645], ["Si", 0.9624, 0.7461, 0.6925], ["Si", 0.5629, 0.8823, 0.7739], ["O", 0.6871, 0.0997, 0.916], ["O", 0.2319, 0.9379, 0.8613], ["Si", 0.2552, 0.2438, 0.644], ["O", 0.5742, 0.0395, 0.7761], ["O", 0.1816, 0.3173, 0.6237], ["Si", 0.7594, 0.5518, 0.7973], ["O", 0.8796, 0.5357, 0.9233], ["Si", 0.9753, 0.0884, 0.8979], ["O", 0.8133, 0.6641, 0.6238], ["O", 0.0001, 0.9856, 0.8741], ["Si", 0.8332, 0.1975, 0.6568], ["Al", 0.5356, 0.1667, 0.6466], ["Si", 0.6031, 0.5821, 0.8509], ["Si", 0.2121, 0.0388, 0.7965], ["O", 0.5409, 0.4143, 0.7119], ["O", 0.494, 0.5247, 0.9668], ["O", 0.6787, 0.3857, 0.9635], ["O", 0.3044, 0.1774, 0.9627], ["O", 0.6893, 0.0942, 0.7251], ["O", 0.0344, 0.4097, 0.8131], ["O", 0.5543, 0.2361, 0.7466], ["O", 0.3992, 0.8686, 0.9173], ["Si", 0.4872, 0.5338, 0.9325], ["Al", 0.0088, 0.7822, 0.7598], ["O", 0.6462, 0.572, 0.8178], ["O", 0.9067, 0.5915, 0.676], ["O", 0.7501, 0.173, 0.8236], ["O", 0.1753, 0.333, 0.9648], ["O", 0.9242, 0.7503, 0.7254], ["O", 0.1379, 0.8352, 0.6891], ["O", 0.3553, 0.3772, 0.6677], ["Si", 0.4411, 0.246, 0.8753], ["O", 0.9938, 0.9919, 0.622], ["O", 0.465, 0.176, 0.904], ["O", 0.8188, 0.2899, 0.765], ["O", 0.3637, 0.3732, 0.9222], ["O", 0.6757, 0.8882, 0.7008], ["O", 0.4263, 0.7891, 0.7531], ["Si", 0.2405, 0.7595, 0.6891], ["O", 0.6499, 0.5641, 0.9236], ["Si", 0.0088, 0.5019, 0.9318], ["Al", 0.1168, 0.1245, 0.7399], ["Al", 0.7472, 0.0046, 0.9422], ["O", 0.3081, 0.9661, 0.8078], ["O", 0.649, 0.3135, 0.624], ["O", 0.768, 0.4183, 0.8146], ["O", 0.1576, 0.1197, 0.6657], ["O", 0.8308, 0.9516, 0.9132], ["Si", 0.9962, 0.5274, 0.6585], ["O", 0.5482, 0.8052, 0.8043], ["O", 0.2687, 0.1963, 0.7171], ["O", 0.8394, 0.1525, 0.9648], ["Si", 0.8185, 0.2368, 0.8968], ["Si", 0.1518, 0.0326, 0.8564], ["O", 0.1672, 0.6351, 0.6641], ["O", 0.909, 0.6974, 0.7907], ["O", 0.2765, 0.6534, 0.8231], ["O", 0.4965, 0.4817, 0.6199], ["Si", 0.3705, 0.9786, 0.8402], ["O", 0.4515, 0.8898, 0.8473], ["O", 0.3327, 0.6891, 0.9649], ["Si", 0.7563, 0.5309, 0.9435], ["Si", 0.6614, 0.1737, 0.7541], ["Al", 0.5857, 0.9823, 0.6929], ["Si", 0.3369, 0.7101, 0.9302], ["O", 0.3654, 0.6408, 0.6262], ["O", 0.8333, 0.1836, 0.6223], ["O", 0.3338, 0.1813, 0.6223], ["O", 0.9821, 0.8104, 0.9151], ["O", 0.4054, 0.8824, 0.685], ["O", 0.7437, 0.6933, 0.8688], ["O", 0.9423, 0.0481, 0.726], ["Si", 0.5592, 0.3932, 0.7462], ["O", 0.4781, 0.0139, 0.6237], ["O", 0.1485, 0.2563, 0.7648], ["O", 0.4951, 0.6508, 0.8511], ["O", 0.9922, 0.9816, 0.9662], ["O", 0.9454, 0.343, 0.9186], ["O", 0.7104, 0.9042, 0.7587], ["Si", 0.2504, 0.6934, 0.7506], ["O", 0.4483, 0.1968, 0.6749], ["O", 0.2, 0.5491, 0.7693], ["O", 0.2962, 0.4343, 0.8067], ["O", 0.7506, 0.3067, 0.8765], ["Al", 0.6873, 0.2681, 0.8415], ["O", 0.1516, 0.8305, 0.9655], ["Si", 0.7436, 0.7322, 0.646], ["O", 0.3299, 0.2079, 0.7943], ["Al", 0.0101, 0.8424, 0.9504], ["O", 0.5103, 0.0431, 0.9626], ["O", 0.605, 0.6448, 0.6654], ["O", 0.5339, 0.4166, 0.8659], ["Al", 0.9792, 0.0139, 0.6586], ["O", 0.1087, 0.1618, 0.9195], ["O", 0.008, 0.5007, 0.9663], ["Al", 0.4415, 0.5536, 0.6472], ["Si", 0.2999, 0.3334, 0.7813], ["O", 0.2712, 0.1927, 0.8677], ["O", 0.4363, 0.4194, 0.7604], ["O", 0.1136, 0.9827, 0.7667], ["Al", 0.855, 0.8091, 0.8938], ["O", 0.169, 0.6068, 0.9194], ["O", 0.8877, 0.8242, 0.6698], ["O", 0.7008, 0.8309, 0.6246], ["O", 0.4452, 0.648, 0.9196], ["Al", 0.4976, 0.0531, 0.9248], ["Si", 0.3999, 0.2862, 0.6953], ["Si", 0.235, 0.2556, 0.9429], ["O", 0.6625, 0.1295, 0.6672], ["Al", 0.8618, 0.3131, 0.8011], ["O", 0.219, 0.658, 0.7166], ["Si", 0.4448, 0.746, 0.8321], ["Si", 0.1952, 0.5092, 0.8031], ["O", 0.8885, 0.0977, 0.6696], ["Si", 0.7715, 0.9802, 0.7278], ["O", 0.1645, 0.7724, 0.7598], ["O", 0.9297, 0.3612, 0.6682], ["O", 0.9131, 0.1741, 0.8805], ["O", 0.8429, 0.6741, 0.9659], ["O", 0.6656, 0.8511, 0.9638]]}, "structure_after_r2scan": {"lattice_angstrom": [[9.228, 5.328, 0.0], [-9.228, 5.328, 0.0], [0.0, 0.0, 46.569]], "sites_fractional": [["Si", 0.9968, 0.4993, 0.5896], ["Si", 0.1676, 0.8313, 0.582], ["Si", 1.0, 0.9989, 0.5882], ["Si", 0.1696, 0.3293, 0.5886], ["Si", 0.345, 0.6596, 0.5924], ["Si", 0.3337, 0.1685, 0.587], ["Si", 0.5002, 0.4933, 0.5862], ["Si", 0.6744, 0.8322, 0.5899], ["Si", 0.4996, 0.9991, 0.59], ["Si", 0.6632, 0.3266, 0.5897], ["Si", 0.8275, 0.6598, 0.5887], ["Si", 0.833, 0.1668, 0.5881], ["C", 0.1725, 0.6643, 0.5778], ["C", 0.3331, 0.9994, 0.5748], ["C", 0.1656, 0.1634, 0.5741], ["C", 0.3328, 0.4957, 0.5744], ["C", 0.5035, 0.832, 0.5778], ["C", 0.5013, 0.3286, 0.5735], ["C", 0.6669, 0.6652, 0.5743], ["C", 0.8346, 0.0, 0.5751], ["C", 0.6657, 0.1631, 0.5748], ["C", 0.8309, 0.4963, 0.5756], ["C", 0.998, 0.8284, 0.5754], ["C", 0.0029, 0.3348, 0.5763], ["Si", 0.1683, 0.6657, 0.5346], ["Si", 0.3339, 0.0006, 0.5337], ["Si", 0.1664, 0.1667, 0.5341], ["Si", 0.3331, 0.4995, 0.5345], ["Si", 0.5014, 0.8329, 0.5358], ["Si", 0.5005, 0.3325, 0.534], ["Si", 0.6665, 0.6664, 0.5343], ["Si", 0.8329, 0.0001, 0.5347], ["Si", 0.6663, 0.1658, 0.5347], ["Si", 0.8316, 0.4984, 0.5349], ["Si", 0.9991, 0.8324, 0.5339], ["Si", 0.0005, 0.3336, 0.535], ["C", 0.1667, 0.5, 0.521], ["C", 0.3333, 0.8333, 0.521], ["C", 0.1667, 1.0, 0.521], ["C", 0.3333, 0.3333, 0.521], ["C", 0.5, 0.6667, 0.521], ["C", 0.5, 0.1667, 0.521], ["C", 0.6667, 0.5, 0.521], ["C", 0.8333, 0.8333, 0.521], ["C", 0.6667, 1.0, 0.521], ["C", 0.8333, 0.3333, 0.521], ["C", 0.0, 0.6667, 0.521], ["C", 0.0, 0.1667, 0.521], ["Si", 0.1667, 0.5, 0.4803], ["Si", 0.3333, 0.8333, 0.4803], ["Si", 0.1667, 1.0, 0.4803], ["Si", 0.3333, 0.3333, 0.4803], ["Si", 0.5, 0.6667, 0.4803], ["Si", 0.5, 0.1667, 0.4803], ["Si", 0.6667, 0.5, 0.4803], ["Si", 0.8333, 0.8333, 0.4803], ["Si", 0.6667, 1.0, 0.4803], ["Si", 0.8333, 0.3333, 0.4803], ["Si", 0.0, 0.6667, 0.4803], ["Si", 0.0, 0.1667, 0.4803], ["C", 0.1667, 0.6667, 0.4668], ["C", 0.3333, 0.0, 0.4668], ["C", 0.1667, 0.1667, 0.4668], ["C", 0.3333, 0.5, 0.4668], ["C", 0.5, 0.8333, 0.4668], ["C", 0.5, 0.3333, 0.4668], ["C", 0.6667, 0.6667, 0.4668], ["C", 0.8333, 0.0, 0.4668], ["C", 0.6667, 0.1667, 0.4668], ["C", 0.8333, 0.5, 0.4668], ["C", 0.0, 0.8333, 0.4668], ["C", 0.0, 0.3333, 0.4668], ["Si", 0.1667, 0.6667, 0.4263], ["Si", 0.3333, 0.0, 0.4263], ["Si", 0.1667, 0.1667, 0.4263], ["Si", 0.3333, 0.5, 0.4263], ["Si", 0.5, 0.8333, 0.4263], ["Si", 0.5, 0.3333, 0.4263], ["Si", 0.6667, 0.6667, 0.4263], ["Si", 0.8333, 0.0, 0.4263], ["Si", 0.6667, 0.1667, 0.4263], ["Si", 0.8333, 0.5, 0.4263], ["Si", 0.0, 0.8333, 0.4263], ["Si", 0.0, 0.3333, 0.4263], ["C", 1.0, 0.5, 0.4129], ["C", 0.1667, 0.8333, 0.4129], ["C", 0.0, 0.0, 0.4129], ["C", 0.1667, 0.3333, 0.4129], ["C", 0.3333, 0.6667, 0.4129], ["C", 0.3333, 0.1667, 0.4129], ["C", 0.5, 0.5, 0.4129], ["C", 0.6667, 0.8333, 0.4129], ["C", 0.5, 1.0, 0.4129], ["C", 0.6667, 0.3333, 0.4129], ["C", 0.8333, 0.6667, 0.4129], ["C", 0.8333, 0.1667, 0.4129], ["Si", 1.0, 0.5, 0.3722], ["Si", 0.1667, 0.8333, 0.3722], ["Si", 0.0, 0.0, 0.3722], ["Si", 0.1667, 0.3333, 0.3722], ["Si", 0.3333, 0.6667, 0.3722], ["Si", 0.3333, 0.1667, 0.3722], ["Si", 0.5, 0.5, 0.3722], ["Si", 0.6667, 0.8333, 0.3722], ["Si", 0.5, 1.0, 0.3722], ["Si", 0.6667, 0.3333, 0.3722], ["Si", 0.8333, 0.6667, 0.3722], ["Si", 0.8333, 0.1667, 0.3722], ["C", 0.1667, 0.6667, 0.3587], ["C", 0.3333, 0.0, 0.3587], ["C", 0.1667, 0.1667, 0.3587], ["C", 0.3333, 0.5, 0.3587], ["C", 0.5, 0.8333, 0.3587], ["C", 0.5, 0.3333, 0.3587], ["C", 0.6667, 0.6667, 0.3587], ["C", 0.8333, 0.0, 0.3587], ["C", 0.6667, 0.1667, 0.3587], ["C", 0.8333, 0.5, 0.3587], ["C", 0.0, 0.8333, 0.3587], ["C", 0.0, 0.3333, 0.3587], ["H", 0.1667, 0.6667, 0.3357], ["H", 0.3333, 0.0, 0.3357], ["H", 0.1667, 0.1667, 0.3357], ["H", 0.3333, 0.5, 0.3357], ["H", 0.5, 0.8333, 0.3357], ["H", 0.5, 0.3333, 0.3357], ["H", 0.6667, 0.6667, 0.3357], ["H", 0.8333, 0.0, 0.3357], ["H", 0.6667, 0.1667, 0.3357], ["H", 0.8333, 0.5, 0.3357], ["H", 0.0, 0.8333, 0.3357], ["H", 0.0, 0.3333, 0.3357], ["Si", 0.0023, 0.5012, 0.001], ["Si", 0.1662, 0.8341, 0.0004], ["Si", 0.9956, 0.998, 0.001], ["Si", 0.1662, 0.3342, 0.0002], ["Si", 0.3333, 0.6734, 0.9998], ["Si", 0.3261, 0.1677, 0.9988], ["Si", 0.4968, 0.5051, 0.0014], ["Si", 0.6652, 0.8384, 0.9991], ["Si", 0.5012, 0.0104, 0.9974], ["Si", 0.6674, 0.342, 0.9991], ["Si", 0.8335, 0.6686, 0.0028], ["Si", 0.8346, 0.1659, 0.9994], ["C", 0.1667, 0.6686, 0.0139], ["C", 0.3329, 0.0043, 0.0122], ["C", 0.1633, 0.167, 0.0137], ["C", 0.3306, 0.5039, 0.0136], ["C", 0.4999, 0.8404, 0.0124], ["C", 0.4967, 0.3349, 0.0122], ["C", 0.6661, 0.6703, 0.0134], ["C", 0.8314, 0.0001, 0.0142], ["C", 0.6689, 0.174, 0.0118], ["C", 0.8344, 0.502, 0.0139], ["C", 0.9995, 0.8337, 0.0148], ["C", 0.0001, 0.3337, 0.0132], ["Si", 0.1669, 0.667, 0.0541], ["Si", 0.3335, 0.0009, 0.0533], ["Si", 0.1659, 0.1665, 0.054], ["Si", 0.3323, 0.5007, 0.054], ["Si", 0.5001, 0.8352, 0.0533], ["Si", 0.499, 0.3327, 0.0535], ["Si", 0.6666, 0.6679, 0.0541], ["Si", 0.8327, 0.9998, 0.0541], ["Si", 0.667, 0.1679, 0.0531], ["Si", 0.8335, 0.4998, 0.0543], ["Si", 1.0, 0.8333, 0.0546], ["Si", 0.0, 0.3328, 0.0539], ["C", 0.1667, 0.5, 0.0675], ["C", 0.3333, 0.8333, 0.0675], ["C", 0.1667, 1.0, 0.0675], ["C", 0.3333, 0.3333, 0.0675], ["C", 0.5, 0.6667, 0.0675], ["C", 0.5, 0.1667, 0.0675], ["C", 0.6667, 0.5, 0.0675], ["C", 0.8333, 0.8333, 0.0675], ["C", 0.6667, 1.0, 0.0675], ["C", 0.8333, 0.3333, 0.0675], ["C", 0.0, 0.6667, 0.0675], ["C", 0.0, 0.1667, 0.0675], ["Si", 0.1667, 0.5, 0.1081], ["Si", 0.3333, 0.8333, 0.1081], ["Si", 0.1667, 1.0, 0.1081], ["Si", 0.3333, 0.3333, 0.1081], ["Si", 0.5, 0.6667, 0.1081], ["Si", 0.5, 0.1667, 0.1081], ["Si", 0.6667, 0.5, 0.1081], ["Si", 0.8333, 0.8333, 0.1081], ["Si", 0.6667, 1.0, 0.1081], ["Si", 0.8333, 0.3333, 0.1081], ["Si", 0.0, 0.6667, 0.1081], ["Si", 0.0, 0.1667, 0.1081], ["C", 0.1667, 0.6667, 0.1217], ["C", 0.3333, 0.0, 0.1217], ["C", 0.1667, 0.1667, 0.1217], ["C", 0.3333, 0.5, 0.1217], ["C", 0.5, 0.8333, 0.1217], ["C", 0.5, 0.3333, 0.1217], ["C", 0.6667, 0.6667, 0.1217], ["C", 0.8333, 0.0, 0.1217], ["C", 0.6667, 0.1667, 0.1217], ["C", 0.8333, 0.5, 0.1217], ["C", 0.0, 0.8333, 0.1217], ["C", 0.0, 0.3333, 0.1217], ["Si", 0.1667, 0.6667, 0.1622], ["Si", 0.3333, 0.0, 0.1622], ["Si", 0.1667, 0.1667, 0.1622], ["Si", 0.3333, 0.5, 0.1622], ["Si", 0.5, 0.8333, 0.1622], ["Si", 0.5, 0.3333, 0.1622], ["Si", 0.6667, 0.6667, 0.1622], ["Si", 0.8333, 0.0, 0.1622], ["Si", 0.6667, 0.1667, 0.1622], ["Si", 0.8333, 0.5, 0.1622], ["Si", 0.0, 0.8333, 0.1622], ["Si", 0.0, 0.3333, 0.1622], ["C", 1.0, 0.5, 0.1756], ["C", 0.1667, 0.8333, 0.1756], ["C", 0.0, 0.0, 0.1756], ["C", 0.1667, 0.3333, 0.1756], ["C", 0.3333, 0.6667, 0.1756], ["C", 0.3333, 0.1667, 0.1756], ["C", 0.5, 0.5, 0.1756], ["C", 0.6667, 0.8333, 0.1756], ["C", 0.5, 1.0, 0.1756], ["C", 0.6667, 0.3333, 0.1756], ["C", 0.8333, 0.6667, 0.1756], ["C", 0.8333, 0.1667, 0.1756], ["Si", 1.0, 0.5, 0.2163], ["Si", 0.1667, 0.8333, 0.2163], ["Si", 0.0, 0.0, 0.2163], ["Si", 0.1667, 0.3333, 0.2163], ["Si", 0.3333, 0.6667, 0.2163], ["Si", 0.3333, 0.1667, 0.2163], ["Si", 0.5, 0.5, 0.2163], ["Si", 0.6667, 0.8333, 0.2163], ["Si", 0.5, 1.0, 0.2163], ["Si", 0.6667, 0.3333, 0.2163], ["Si", 0.8333, 0.6667, 0.2163], ["Si", 0.8333, 0.1667, 0.2163], ["C", 0.1667, 0.6667, 0.2298], ["C", 0.3333, 0.0, 0.2298], ["C", 0.1667, 0.1667, 0.2298], ["C", 0.3333, 0.5, 0.2298], ["C", 0.5, 0.8333, 0.2298], ["C", 0.5, 0.3333, 0.2298], ["C", 0.6667, 0.6667, 0.2298], ["C", 0.8333, 0.0, 0.2298], ["C", 0.6667, 0.1667, 0.2298], ["C", 0.8333, 0.5, 0.2298], ["C", 0.0, 0.8333, 0.2298], ["C", 0.0, 0.3333, 0.2298], ["H", 0.1667, 0.6667, 0.2528], ["H", 0.3333, 0.0, 0.2528], ["H", 0.1667, 0.1667, 0.2528], ["H", 0.3333, 0.5, 0.2528], ["H", 0.5, 0.8333, 0.2528], ["H", 0.5, 0.3333, 0.2528], ["H", 0.6667, 0.6667, 0.2528], ["H", 0.8333, 0.0, 0.2528], ["H", 0.6667, 0.1667, 0.2528], ["H", 0.8333, 0.5, 0.2528], ["H", 0.0, 0.8333, 0.2528], ["H", 0.0, 0.3333, 0.2528], ["O", 0.1069, 0.0036, 0.8232], ["O", 0.9865, 0.5152, 0.6238], ["O", 0.4906, 0.1459, 0.8485], ["O", 0.7038, 0.4883, 0.7645], ["Si", 0.9656, 0.7401, 0.6925], ["Si", 0.5671, 0.8719, 0.7738], ["O", 0.69, 0.0917, 0.9163], ["O", 0.2344, 0.9247, 0.8617], ["Si", 0.2563, 0.2406, 0.6439], ["O", 0.577, 0.0286, 0.7752], ["O", 0.1823, 0.3146, 0.6241], ["Si", 0.763, 0.5395, 0.7972], ["O", 0.8754, 0.5252, 0.9231], ["Si", 0.9791, 0.0787, 0.8979], ["O", 0.8162, 0.6617, 0.6239], ["O", 0.0047, 0.9752, 0.8744], ["Si", 0.8358, 0.1922, 0.6569], ["Al", 0.5394, 0.1631, 0.6465], ["Si", 0.6067, 0.5702, 0.8508], ["Si", 0.2165, 0.0232, 0.7967], ["O", 0.5429, 0.4084, 0.7121], ["O", 0.4928, 0.52, 0.9669], ["O", 0.6767, 0.3823, 0.9639], ["O", 0.3041, 0.172, 0.9631], ["O", 0.6954, 0.0836, 0.7247], ["O", 0.0378, 0.3981, 0.8125], ["O", 0.56, 0.2267, 0.7456], ["O", 0.3998, 0.8624, 0.9175], ["Si", 0.4867, 0.5282, 0.9328], ["Al", 0.0131, 0.7684, 0.7598], ["O", 0.6514, 0.5607, 0.8179], ["O", 0.9098, 0.5867, 0.6759], ["O", 0.7524, 0.16, 0.823], ["O", 0.1754, 0.328, 0.9647], ["O", 0.9271, 0.7402, 0.7256], ["O", 0.1417, 0.828, 0.6899], ["O", 0.3577, 0.3728, 0.6679], ["Si", 0.4443, 0.2341, 0.8751], ["O", 0.9966, 0.9901, 0.6222], ["O", 0.4675, 0.1674, 0.9042], ["O", 0.822, 0.2775, 0.7647], ["O", 0.3651, 0.367, 0.9225], ["O", 0.6782, 0.8769, 0.7005], ["O", 0.4295, 0.7758, 0.7535], ["Si", 0.2442, 0.7517, 0.6893], ["O", 0.6504, 0.5611, 0.9239], ["Si", 0.0067, 0.4951, 0.9318], ["Al", 0.121, 0.1102, 0.7399], ["Al", 0.7523, 0.9994, 0.9426], ["O", 0.3123, 0.9507, 0.8083], ["O", 0.6511, 0.3105, 0.6241], ["O", 0.7709, 0.4052, 0.8143], ["O", 0.1605, 0.1169, 0.666], ["O", 0.8336, 0.9432, 0.9134], ["Si", 0.9986, 0.5219, 0.6583], ["O", 0.5549, 0.7982, 0.8044], ["O", 0.2735, 0.1887, 0.7172], ["O", 0.8395, 0.1483, 0.9651], ["Si", 0.8214, 0.2277, 0.897], ["Si", 0.1544, 0.0194, 0.8564], ["O", 0.1695, 0.6293, 0.6641], ["O", 0.9131, 0.6847, 0.7907], ["O", 0.2818, 0.6404, 0.8219], ["O", 0.4969, 0.4774, 0.6201], ["Si", 0.3732, 0.9643, 0.8408], ["O", 0.4526, 0.8741, 0.8479], ["O", 0.3313, 0.6838, 0.9651], ["Si", 0.756, 0.5257, 0.9437], ["Si", 0.6655, 0.1627, 0.7534], ["Al", 0.5908, 0.9738, 0.6923], ["Si", 0.3354, 0.7036, 0.9305], ["O", 0.3688, 0.6389, 0.6263], ["O", 0.8348, 0.1786, 0.6226], ["O", 0.3337, 0.1775, 0.6223], ["O", 0.9813, 0.8004, 0.9157], ["O", 0.4093, 0.8753, 0.6853], ["O", 0.7461, 0.682, 0.8689], ["O", 0.9461, 0.0342, 0.7259], ["Si", 0.5623, 0.3824, 0.746], ["O", 0.4794, 0.0108, 0.6238], ["O", 0.1502, 0.2368, 0.7657], ["O", 0.4978, 0.6374, 0.8507], ["O", 0.9893, 0.9761, 0.9663], ["O", 0.9464, 0.3361, 0.9187], ["O", 0.7139, 0.8931, 0.7584], ["Si", 0.2547, 0.678, 0.7505], ["O", 0.4523, 0.1925, 0.6748], ["O", 0.207, 0.5324, 0.7686], ["O", 0.2976, 0.417, 0.8071], ["O", 0.7543, 0.2957, 0.876], ["Al", 0.6907, 0.2547, 0.8412], ["O", 0.1523, 0.829, 0.9658], ["Si", 0.7462, 0.7288, 0.646], ["O", 0.3344, 0.1926, 0.7952], ["Al", 0.0102, 0.8384, 0.9507], ["O", 0.5098, 0.0386, 0.963], ["O", 0.6082, 0.6395, 0.6654], ["O", 0.5374, 0.4045, 0.8656], ["Al", 0.9827, 0.0099, 0.6587], ["O", 0.1118, 0.1533, 0.9196], ["O", 0.0056, 0.496, 0.9663], ["Al", 0.4445, 0.5508, 0.6471], ["Si", 0.3023, 0.316, 0.7819], ["O", 0.2747, 0.1803, 0.8673], ["O", 0.4387, 0.4041, 0.7612], ["O", 0.121, 0.9684, 0.7665], ["Al", 0.854, 0.7976, 0.8943], ["O", 0.1675, 0.6007, 0.9196], ["O", 0.8921, 0.8198, 0.67], ["O", 0.7029, 0.8282, 0.625], ["O", 0.4427, 0.6407, 0.9199], ["Al", 0.5001, 0.0459, 0.9254], ["Si", 0.4027, 0.2811, 0.695], ["Si", 0.2361, 0.2503, 0.9432], ["O", 0.6653, 0.1237, 0.6673], ["Al", 0.8645, 0.3004, 0.8008], ["O", 0.2253, 0.6478, 0.7163], ["Si", 0.4487, 0.7338, 0.8318], ["Si", 0.1995, 0.4942, 0.8025], ["O", 0.8906, 0.0922, 0.6701], ["Si", 0.775, 0.9679, 0.7274], ["O", 0.1651, 0.7522, 0.7602], ["O", 0.9318, 0.3561, 0.6684], ["O", 0.9168, 0.1653, 0.8808], ["O", 0.8437, 0.6691, 0.966], ["O", 0.6652, 0.8468, 0.9641]]}, "definitions": "The barrier for holes is the channel's valence edge less the insulator's, and that for electrons is the insulator's conduction edge less the channel's. By our own rule, the glass's valence edge passes over one filled level for every 20 anions, which in oxides usually puts it 0.2 to 0.7 eV under the highest, and with nitrogen can put it further. Its conduction edge passes over up to as many empty levels that are spread over fewer than ten atoms.", "run_times": ["r²SCAN and HSE06 on the channel's crystal (8 atoms): 8 s on 16 vCPUs (Intel Xeon).", "melt, quench and vibrations of the glass with PET-MAD, 6 runs (114 atoms): 998 to 3,211 s each on 4 vCPUs (AMD EPYC, Intel Xeon).", "r²SCAN relaxation of the glass in the DFT code, 6 runs (114 atoms): 89 to 119 s each on 16 vCPUs (AMD EPYC).", "levels of the glass in the DFT code, once with HSE06 and twice with dielectric-dependent PBE0, 6 runs (114 atoms): 182 to 553 s each on 16 vCPUs (AMD EPYC).", "melt and quench of the insulator on the channel with PET-MAD, 10 runs (294 atoms): 1,124 to 1,945 s each on 16 vCPUs (AMD EPYC).", "r²SCAN relaxation of the stack in the DFT code, 10 runs (390 atoms): 142 to 563 s each on 16 vCPUs (AMD EPYC, Intel Xeon)."]}